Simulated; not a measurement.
{"formula": "Na2Se", "space_group": "Fm-3m", "property": "point defect", "of": {"defect": "Na vacancy"}, "method": {"name": "HSE06 supercell at one k-point, with the atoms held where r²SCAN+rVV10 left them after a search in PBEsol, and corrected for its size", "program": "VASP 6.6.1, with our DFT code for the band gap and the permittivities, and pydefect 0.10.1 for the correction", "known_error": "This sort of defect wasn't checked systematically, but donors' levels deeper than 0.1 eV were 0.3 eV from measured ones on average, and anion vacancies' 0.5 eV; it binds localised holes less deeply than our study in r²SCAN, by up to 2 eV in the widest gaps."}, "notes": ["Charges from +1 to −1 were calculated, in a supercell of 48 atoms whose images lie 11.7 Å apart. There, at one mean-value k-point, away from Γ, VASP relaxed six defect structures with PBEsol, and then, with r²SCAN+rVV10, the best at each charge that the defect held. A relaxation stops, often at its first step in the second functional, once it is predicted to gain under 4 meV more in the first or 8 meV in the second, and that gain is counted. One that runs out of steps may have up to 50 meV left. The size correction (after Kumagai and Oba) uses a static permittivity of 6.3.", "The remaining notes are on the crystal's structure and ground state.", "The gap in r²SCAN+rVV10 is typically 20 to 30% too narrow, by our tests."], "caution": "Some of these results are doubtful; see the notes after them.", "values": {"host_band_gap_eV": 3.04, "stable_charges": [0, -1], "further_charges_may_be_stable": true, "transition_levels": [{"charges": "0/-1", "above_valence_band_eV": null, "below_conduction_band_eV": null}]}, "structure": {"cell": {"a": 6.751}, "sites": [["Na", "8c", 0.25, 0.25, 0.25], ["Se", "4a", 0, 0, 0]], "relaxed_in": "r²SCAN+rVV10", "starting_structure": "a measured one from the Crystallography Open Database"}, "ground_state": {"method": "r²SCAN+rVV10", "program": "our DFT code", "energy_above_hull_meV_per_atom": 0, "magnetic_order": "none"}, "notes_on_the_results": {"notes": ["VASP then ran HSE06 on two of the defect's structures and on the perfect cell, with the atoms held. Those are the states that were stable in r²SCAN or might become so, and the hybrid hasn't tested any other charge. The valence-band top is the perfect cell's highest level, moved by r²SCAN's step from its k-point to the true top, and the gap of 3.0 eV is HSE06's by our DFT code.", "As the Fermi level rises through the gap, the defect's charge goes from 0 to −1. (0/−1) isn't settled: at a charge of 0, the study in r²SCAN, with self-interaction taken out, traps its hole, and the hybrid binds it less than that study does, and by under 0.6 eV if at all, on a structure from that study. It isn't known whether the defect can turn positive.", "Counting from the valence-band top, the study from r²SCAN+rVV10's energies, in the same gap, has (0/−1) at 1.13 eV. That study's energy at a charge of 0 isn't plain r²SCAN's, whose self-interaction tends to spread a carrier. The trapped hole's energy is taken from its orbital, as calculated in the same structure without that carrier.", "At a charge of −1, its 4 nearest Se (at first 2.92 Å away) move about 0.2 Å outwards, and its 6 nearest Na (at first 3.38 Å away) move about 0.25 Å inwards.", "With self-interaction taken out, the study in r²SCAN traps a hole 1.13 eV from the valence-band top, at a charge of 0. Methods can differ by half an eV or more on such a carrier, even on one structure.", "These further numbers aren't settled. A state at a charge of 0 isn't counted, since a carrier is bound less than in r²SCAN with its self-interaction taken out. If it is counted, then by HSE06's own states, at 0 and −1, (0/−1) lies 0.46 eV above the valence-band top.", "No starting structure put a second hole into the first one's distortion, so a state with two may lie lower than any here, which would deepen its level or add one.", "HSE06 often makes so wide a gap too narrow, by a few tenths of an eV or, in the widest, by over 2 eV, so levels may lie further from one edge or both than is given, and one just inside the true gap may be missed.", "The remaining notes are on the crystal's structure and ground state.", "Learned potentials relaxed some other structures of this formula and put them higher, and DFT didn't calculate them, so one may still be lower."]}, "run_times": {"this_property": ["Our DFT code, r²SCAN single point, 2 runs (3 atoms): 4 s (5×5×5 k-mesh) and 5 s (8×8×8 k-mesh) on 4 vCPUs (AMD EPYC).", "Our DFT code, r²SCAN single point with band energies, 2 runs (3 atoms, 5×5×5 k-mesh): 5 s (bands at 9 k-points) and 6 s (bands at 47 k-points) on 4 vCPUs (AMD EPYC).", "Our DFT code, HSE06 single point with band energies (3 atoms, 5×5×5 k-mesh, bands at 1 k-point): 8 s on 16 vCPUs (AMD EPYC).", "Our DFT code, r²SCAN single point with band energies (3 atoms, 6×6×6 k-mesh, bands at 4 k-points): 6 s on 4 vCPUs (AMD EPYC).", "Our DFT code, r²SCAN DFPT Γ-point phonons, permittivity and Born charges with their ground state (3 atoms, 6×6×6 k-mesh, further k-points of its own for the field's response): 21 s on 4 vCPUs (AMD EPYC).", "pydefect, finite-size charge corrections, 9 runs: 2 s each on 4 vCPUs, summing to 18 s.", "Its runs, timed or not, include those on the perfect crystal, and the semilocal search for the defect's structures."]}}